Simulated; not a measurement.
{"formula": "La3YTi4O14", "space_group": "R-3m", "property": "refractive index and optical absorption", "method": {"name": "r²SCAN by independent particles, moved to HSE06's gap, without excitons, local fields, phonons or spin–orbit coupling", "program": "dft", "known_error": "In our tests on 54 crystals with direct gaps over 1.2 eV, it missed the refractive index measured below the gap by 3% on average, while Abbe numbers were about a quarter too high, and absorption near the edge was often only half the measured."}, "notes": ["r²SCAN misplaces the f levels of La, so the transitions from or to them are unreliable.", "The onsets share the error of HSE06's gap. In our tests on 35 oxides of early transition metals to which it gave over 4 eV, HSE06's gap was always wider than the measured one, mostly an edge of absorption, by 1.0 eV on average.", "The remaining notes are on the crystal's structure and ground state.", "In a wide-gap oxide of Ti, V, Nb, Ta, Mo or W, the gap in r²SCAN is typically 0 to 15% below the measured edge of absorption, by our tests."], "values": {"refractive_index_at_long_wavelengths": 2.21, "electronic_permittivity": 4.9, "refractive_index_at_589_nm": 2.29, "refractive_index_at_589_nm_by_polarisation": {"across c": 2.29, "along c": 2.28}, "birefringence_at_long_wavelengths": 0.0, "birefringence_at_589_nm": 0.001, "abbe_number": 23, "onset_of_direct_absorption_at_1_per_μm_eV": 4.49, "onset_above_band_gap_eV": 0.02, "onset_of_direct_absorption_at_10_per_μm_eV": 4.71, "direct_absorption_at_589_nm_per_μm": 0, "efficiency_of_an_ideal_solar_cell_0.5_μm_thick_by_direct_absorption_percent": 0.0}, "structure": {"cell": {"a": 7.314, "c": 17.926}, "sites": [["La", "9d", 0.5, 0, 0.5], ["Y", "3a", 0, 0, 0], ["Ti", "3b", 0, 0, 0.5], ["Ti", "9e", 0.5, 0, 0], ["O", "6c", 0, 0, 0.1188], ["O", "18h", 0.1321, 0.8679, 0.441], ["O", "18h", 0.134, 0.866, 0.6902]], "relaxed_in": "r²SCAN", "starting_structure": "a calculated one from the Materials Project"}, "ground_state": {"method": "r²SCAN", "program": "dft", "energy_above_hull_meV_per_atom": 50, "magnetic_order": "none"}, "notes_on_the_results": {"notes": ["Every transition is moved up by 1.17 eV, which makes the least direct gap 4.48 eV, as in HSE06. That is also its band gap.", "The transition across r²SCAN's least direct gap, at Γ, is allowed: its Kane energy 2|p|²/m is 1.61 eV, as a mean over polarisations (1.5 across c and 1.7 along c). Several states lie at each end, and the Kane energy is summed over those at one end.", "The polarisations' onsets lie close together: their spread, from where one reaches 1 per μm to where all do, is 0.01 eV.", "Up to 11 eV, the mean ε₂, smoothed, has peaks of 8.4 at 5.5 eV and 6.8 at 8.1 eV."]}, "run_times": {"this_property": ["HSE06 single point with band energies (22 atoms, 3×3×3 k-mesh, bands at 7 k-points): 45 s on 16 vCPUs (Intel Xeon Platinum 8259CL).", "r²SCAN single point with independent-particle optics, 2 runs (22 atoms, 4×4×4 k-mesh): 21 s (1 k-point for the optics, 95 empty bands) and 19 min (123 empty bands) on 4 vCPUs (AMD EPYC).", "Together these used 90 vCPU-minutes."]}}